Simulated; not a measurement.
{"formula": "Ba2SiO4", "space_group": "Pnma", "property": "orbital make-up of the electronic states", "method": {"name": "r²SCAN, with Löwdin's projections of the states", "program": "our DFT code", "known_error": "In our tests on 61 crystals, our DFT code and VASP agreed within 0.05 eV on a centre and 1 point on a share nine times in ten, but another choice of orbitals often changes a share by 10 to 60% of itself, and typically moves a centre by 0.1 eV, or by 0.3 for an early metal's d and 0.7 for a metal's p."}, "notes": ["Our DFT code projects the states on free atoms' orbitals, made orthogonal by Löwdin's method, and our own script averages over energy, so counts and shares are approximate.", "A shell's centre is the mean energy of the middle 80% of its filled states, over all its element's atoms, and its marks are the means around their 10% and 90% points. Its count includes its share of the bonds, so a formally empty shell has one too.", "What a shell has below the lowest energy that is counted, as in the 2s bands of N, O and F, is left out, so its count can be short.", "Energies are from the valence-band top, and states are counted down to −12 eV, or −17 for Ba 5p. A shell may have gaps between its marks, so its centre is a mean and needn't be a level. Weight in a distant band can pull a mark far out, and the centre too.", "The shares of the highest filled and the lowest empty state are means over any states that are degenerate with them. Those within 0.3 eV can differ, since a flatter band nearby can outweigh that state.", "The rest of the states lies in shells that aren't named, such as most elements' outer s, or in no orbital, as between the atoms. Most metals' empty p shells aren't projected on, so their neighbours' counts and shares take in part of that weight.", "The empty d shell of Ba is projected on for the shares, and not for the counts.", "The d shell of Ba is wide enough to take in part of the neighbours' states, so its weight in the filled states can be too high.", "These states are calculated without spin–orbit coupling, which would split Ba 5p.", "The remaining notes are on the crystal's structure and ground state.", "The gap in r²SCAN is typically 20 to 30% too narrow, by our tests."], "values": {"filled_shells": {"Ba 5p": {"electrons_per_atom": 5.9, "centre_eV": -10.44, "lower_mark_eV": -11.0, "upper_mark_eV": -9.1}, "Si 3p": {"electrons_per_atom": 0.9, "centre_eV": -3.19, "lower_mark_eV": -5.3, "upper_mark_eV": -2.1}, "O 2p": {"electrons_per_atom": 5.3, "centre_eV": -1.68, "lower_mark_eV": -4.0, "upper_mark_eV": -0.3}}, "shares_within_0.3_eV_of_the_valence_band_top_percent": {"O 2p": 94, "Ba 5d": 3, "the rest": 2}, "shares_within_0.3_eV_of_the_conduction_band_bottom_percent": {"Ba 5d": 86, "O 2p": 4, "Si 3p": 1, "the rest": 10}, "shares_of_the_highest_filled_state_percent": {"O 2p": 97, "Ba 5d": 1, "the rest": 2}, "shares_of_the_lowest_empty_state_percent": {"Ba 5d": 90, "O 2p": 2, "Si 3p": 1, "the rest": 7}}, "structure": {"cell": {"a": 7.521, "b": 5.802, "c": 10.257}, "sites": [["Ba", "4c", 0.0086, 0.25, 0.1943], ["Ba", "4c", 0.3389, 0.25, 0.9155], ["Si", "4c", 0.272, 0.25, 0.5794], ["O", "4c", 0.194, 0.25, 0.4291], ["O", "4c", 0.4886, 0.25, 0.584], ["O", "8d", 0.1929, 0.0189, 0.6499]], "relaxed_in": "r²SCAN", "starting_structure": "a calculated one from the Materials Project"}, "ground_state": {"method": "r²SCAN", "program": "our DFT code", "energy_above_hull_meV_per_atom": 0, "magnetic_order": "none"}, "notes_on_the_results": {"notes": ["The highest energy at which Ba 5p holds most of the states is −9.77 eV, and the next band begins 4.60 eV above that."]}, "run_times": {"this_property": ["Our DFT code, r²SCAN single point with density of states, 2 runs (28 atoms, 60 k-points, 480-point k-mesh for the density of states): 37 to 83 s each on 16 vCPUs (AMD EPYC).", "Of these, the runs added for the analysis of the shells used 9.9 vCPU-minutes.", "Of these, the runs added for the analysis of the band edges used 22 vCPU-minutes."]}}